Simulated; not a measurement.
{"formula": "InAl2N3", "space_group": "Cmc2_1", "property": "vacancy", "of": {"defect": "In vacancy", "charge": 0}, "method": {"name": "r²SCAN supercell, relaxed in a fixed cell", "program": "dft", "known_error": "In 25 pure metals the vacancy's energy was 0.3 eV from the measured one on average and up to 1.1 eV off, and five vacancies other than O's in compounds with a gap were 0.2 to 1.1 eV too low; no alloy or metallic compound was checked, and of magnetic compounds only two oxides, whose O vacancies were 0.3 and 0.9 eV too high."}, "notes": ["It is in a supercell of 96 atoms that repeats every 11.2 Å.", "In the compound the chemical potential of In is at most its element's, and wherever it is lower, the vacancy costs less by as much.", "Only the neutral defect was calculated, though in a crystal with a gap a charged one may cost less.", "The remaining notes are on the crystal's structure and ground state.", "The gap in r²SCAN is typically 20 to 30% too narrow, by our tests."], "caution": "Some of these results are doubtful; see the notes after them.", "structure": {"cell": {"a": 9.76, "b": 5.612, "c": 5.199}, "sites": [["In", "4a", 0, 0.178, 0], ["Al", "8b", 0.1717, 0.3368, 0.4945], ["N", "4a", 0, 0.2014, 0.5799], ["N", "8b", 0.185, 0.3514, 0.13]], "relaxed_in": "r²SCAN", "starting_structure": "a calculated one from the Materials Project"}, "values": {"formation_energy_with_its_atom_put_in_its_element_eV": 6.11, "the_same_with_no_atom_moved_eV": 6.69, "element_as": "tetragonal In (space group I4/mmm)", "change_of_net_moment_muB": 3.0}, "ground_state": {"method": "r²SCAN", "program": "dft", "energy_above_hull_meV_per_atom": 8, "magnetic_order": "none"}, "notes_on_the_results": {"notes": ["Relaxing moves the nearest atoms: 4 N by 0.19 Å outwards on average.", "The crystal's gap in r²SCAN is 2.75 eV, and the vacancy leaves 1.0 electrons in it, about 0.5 eV above the valence band, and 3.0 empty states in it, about 1.3 eV above the valence band.", "Many real oxides, nitrides and halides trap a hole on one or two anions beside a cation's vacancy, and a functional without exact exchange tends to spread it. So such a vacancy's empty levels may lie much deeper in the gap, and nothing here shows that it is a shallow acceptor.", "A learned potential (PET-OMat) gave DFT its first guess, and found no other low minimum by pushing the atoms around this vacancy. Seven further starting structures for DFT had a new bond between two of the vacancy's anions, or one anion moved into the empty site. Those gave no clearly lower form. Also relaxed: the same site from a starting structure with an anion in the empty site, 2.45 eV higher (its largest move is N's 2.34 Å, its shortest new contact is N–N at 1.50 Å and its highest filled level lies about 1.2 eV above the valence band); the same site from a starting structure with bonded anions, 2.90 eV higher (its largest move is N's 1.31 Å, its shortest new contact is N–N at 1.39 Å and its highest filled level lies about 1.1 eV above the valence band); the same site from a starting structure with an anion in the empty site, 2.92 eV higher (its largest move is N's 2.28 Å, its shortest new contact is N–N at 1.52 Å and its highest filled level lies about 1.1 eV above the valence band); the same site from a starting structure with bonded anions, 3.01 eV higher; the same site from a starting structure with an anion in the empty site, 3.41 eV higher."]}, "run_times": {"this_property": ["The learned potential PET-OMat, relaxations of a supercell with a vacancy (95 atoms, 1 defect position): 42 s on 16 vCPUs (Intel Xeon).", "r²SCAN relaxation in a fixed cell, 17 runs (4 k-points): from 18 s (95 atoms, 5 steps) to 78 s (95 atoms, 24 steps) on 16 vCPUs (AMD EPYC), summing to 11 min.", "r²SCAN single point, 21 runs (95 atoms, spin-polarised): from 19 s (4 k-points) to 87 s (3×3×3 k-mesh) on 16 vCPUs (AMD EPYC), summing to 9.6 min.", "r²SCAN single point, 2 runs (12 atoms): 10 s (32 k-points) and 17 s (216 k-points) on 4 vCPUs (Intel Xeon).", "Together these used 5.8 vCPU-hours.", "Its runs, timed or not, include those on the perfect crystal, but not any shared ones behind its element's energy."]}}